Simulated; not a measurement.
{"formula": "KHg(OCN)3", "space_group": "Pnma", "property": "relaxed structure and formation energy", "method": {"name": "r²SCAN", "program": "dft", "known_error": "On compounds other than oxides and halides in our tests, it missed measured formation enthalpies by 0.06 eV per atom and volumes by 1.6% on average. Its competing phases and elements may have used any of our builds. Put on one zero, their energies agreed within 0.13 meV per atom in nine of ten, but about one magnetic run in fifty ended in another state."}, "notes": ["The values with spin–orbit coupling rest on a further run, with no atom moved. All the others leave it out.", "The hull is built from a list of measured and predicted phases of these elements, in the same method. Most of those were relaxed by a learned potential and then loosely by DFT, which in a few left the potential's cell as it was.", "A label such as C1 counts that element's sites, in the structure's order.", "Our list of phases has no other structure of this formula, so none was compared.", "The gap in r²SCAN is typically 20 to 30% too narrow, by our tests."], "values": {"formation_energy_eV_per_atom": -0.63, "energy_above_hull_meV_per_atom": 191, "cohesive_energy_eV_per_atom": 4.91, "band_gap_eV": 3.75, "gap_is_direct": false, "least_direct_gap_eV": 3.83, "density_g_per_cm3": 3.38, "volume_Å3_per_atom": 16.34, "magnetic_order": "none", "formation_energy_with_spin_orbit_eV_per_atom": -0.629, "band_gap_with_spin_orbit_eV": 3.72, "least_direct_gap_with_spin_orbit_eV": 3.82, "dimensions_of_bonding": 3, "is_polar": false, "nearest_neighbours_Å": {"C–O": 1.18, "C–N": 1.2, "Hg–N": 2.12, "K–O": 2.78}, "neighbours": {"K": "5 O (2 at 2.78, 1 at 2.84 and 2 at 2.85 Å) and 3 N (2 at 2.93 and 1 at 2.94 Å)", "Hg": "4 N (2 at 2.12 and 2 at 2.51 Å, the nearest two 169° apart) [HgN₄, with angles of 92, 95, 105 and 169°]", "C1, C2 and C3": "1 O at 1.18 to 1.20 Å and 1 N at 1.20 to 1.21 Å (O–C–N 177 to 179°)", "O1 and O2": "1 C at 1.19 to 1.20 Å and 2 K at 2.78 to 2.85 Å", "O3": "1 C at 1.18 Å and 1 K at 2.84 Å", "N1": "1 C at 1.21 Å and 1 Hg at 2.12 Å (C–N–Hg 119°)", "N2": "1 C at 1.20 Å, 1 Hg at 2.12 Å (C–N–Hg 119°) and 2 K at 2.93 Å", "N3": "1 C at 1.20 Å, 2 Hg at 2.51 Å and 1 K at 2.94 Å"}, "shortest_distances_of_other_pairs_Å": {"Hg–Hg": 3.9, "K–K": 3.96}, "lowest_mixture_of_other_formulas": [{"formula": "K2C2O5", "space_group": "P2_1", "share_of_atoms": 0.409, "formation_energy_eV_per_atom": -1.768, "structure_is_from": "our own calculations"}, {"formula": "N2", "space_group": "Pa-3", "share_of_atoms": 0.273, "formation_energy_eV_per_atom": -0.016, "structure_is_from": "the Materials Project"}, {"formula": "C", "share_of_atoms": 0.159}, {"formula": "Hg", "share_of_atoms": 0.091}, {"formula": "CO2", "space_group": "Pa-3", "share_of_atoms": 0.068, "formation_energy_eV_per_atom": -1.365, "structure_is_from": "the Materials Project"}], "energy_above_that_mixture_meV_per_atom": 191}, "measured": ["Measured at an unlisted temperature: a = 10.152 Å, b = 3.993 Å and c = 17.729 Å (Zeitschrift für Naturforschung B 32, 1239, 1977; COD 7221251). The relaxed volume is 0.1% larger. In the measured cell, the relaxed fractional coordinates put every atom within 0.14 Å of its measured place. One C atom's nearest N in the measured crystal lies at 1.15 Å, and in the relaxed one those two lie 1.21 Å apart. Either the calculation or the measurement may be at fault, since published coordinates are often much less sure than the cell.", "Measured: volume 16.33 Å³/atom (diffraction)."], "structure": {"cell": {"a": 10.394, "b": 3.963, "c": 17.456}, "sites": [["K", "4c", 0.09, 0.25, 0.1616], ["Hg", "4c", 0.1494, 0.25, 0.5364], ["C", "4c", 0.1269, 0.25, 0.371], ["C", "4c", 0.1204, 0.25, 0.9664], ["C", "4c", 0.1192, 0.25, 0.7013], ["O", "4c", 0.029, 0.25, 0.9245], ["O", "4c", 0.0406, 0.25, 0.7505], ["O", "4c", 0.1876, 0.25, 0.3136], ["N", "4c", 0.06, 0.25, 0.4275], ["N", "4c", 0.2028, 0.25, 0.6536], ["N", "4c", 0.2104, 0.25, 0.009]], "relaxed_in": "r²SCAN", "before_relaxation": {"source": "a measured one from the Crystallography Open Database", "space_group": "Pnma", "cell": {"a": 10.152, "b": 3.993, "c": 17.729}, "sites": [["K", "4c", 0.0805, 0.25, 0.1635], ["Hg", "4c", 0.153, 0.25, 0.5347], ["C", "4c", 0.1211, 0.25, 0.375], ["C", "4c", 0.1223, 0.25, 0.9643], ["C", "4c", 0.1269, 0.25, 0.7011], ["O", "4c", 0.0316, 0.25, 0.9215], ["O", "4c", 0.0494, 0.25, 0.7518], ["O", "4c", 0.1754, 0.25, 0.3167], ["N", "4c", 0.0662, 0.25, 0.4319], ["N", "4c", 0.2024, 0.25, 0.6524], ["N", "4c", 0.2096, 0.25, 0.012]]}}, "notes_on_the_results": {"notes": ["DFT reaches this structure both by itself and after a learned potential has taken the relaxation's first steps. No distortion of lower symmetry was looked for, except any that an order of spins or orbitals brings, so the crystal may be unstable against one.", "Through its 4 N, Hg shares corners with 2 Hg (Hg–N–Hg 105°). That count leaves out K, C and O.", "The formation energy is relative to bcc K, solid Hg, graphite, O₂ molecules and N₂ molecules.", "The relaxed crystal is itself among the listed phases, one from the Materials Project, and the Materials Project or the COD lists a sample in its space group.", "No moments survive from a start with parallel spins.", "The band gap is indirect, from a point near k = (0.5, 0.26, 0.25) to Γ. The least direct gap lies at Γ. Here k is in the reciprocal axes of the conventional cell."]}, "run_times": {"relaxation_and_ground_state": ["The learned potential PET-MAD, first guess at the structure, which DFT may not use (44 atoms): 20 s on 4 vCPUs (AMD EPYC).", "r²SCAN single point, 3 runs (44 atoms): from 21 s (10 k-points) to 94 s (16 k-points, spin-polarised) on 4 vCPUs (Intel Xeon), summing to 2.9 min.", "r²SCAN single point (44 atoms, 60 k-points): 29 s on 16 vCPUs (Intel Xeon).", "r²SCAN relaxation (44 atoms, 16 k-points, 9 steps): 48 s on 16 vCPUs (Intel Xeon).", "r²SCAN relaxation (44 atoms, 10 k-points, 8 steps): 43 s on 4 vCPUs (Intel Xeon 6975P-C).", "r²SCAN single point with band energies, 3 runs (44 atoms, 16 k-points): from 11 s (bands at 10 k-points) to 33 s (bands at 46 k-points) on 16 vCPUs (AMD EPYC), summing to 59 s.", "r²SCAN+SOC single point with band energies, 2 runs (44 atoms, 10 k-points, bands at 13 k-points): 34 to 38 s each on 16 vCPUs (AMD EPYC).", "Together these used 71 vCPU-minutes."]}}